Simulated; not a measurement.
{"formula": "Fe2O3", "space_group": "Pna2_1", "property": "band gap and magnetic moments under pressure", "method": {"name": "r²SCAN+U (U = 2.5 eV on Fe), from cells of slightly less and more volume with the shape and atoms relaxed, at 0 K", "program": "dft", "known_error": "In our tests of r²SCAN on nine mostly stiff crystals without moments, the gap's dE/d ln V was on average 1.0 eV from the measured one and its dE/dP 7 meV per GPa, though a soft crystal's error per GPa can be many times that, and those tests say nothing of a magnet's slopes."}, "notes": ["The remaining notes are on the crystal's structure and ground state.", "A real form can lie above another if it is made at high pressure or temperature. DFT can also misrank two forms, as r²SCAN puts rutile above anatase, and hcp Co above bcc.", "In our tests on oxides, the gap in r²SCAN with a U missed measured ones by 0.5 eV on average, and was about as often too wide as too narrow.", "r²SCAN+U can choose the wrong magnetic order, or give one to a crystal that really has none."], "caution": "Some of these results are doubtful; see the notes after them.", "values": {"gap_slope_with_pressure_meV_per_GPa": -5.8, "gap_slope_with_log_volume_eV": 1.08, "least_direct_gap_slope_with_log_volume_eV": 0.65, "log_moment_slope_with_log_volume": 0.12, "hydrostatic_bulk_modulus_GPa": 185}, "measured": ["Measured on Fe2O3 (epsilon, orthorhombic, Pna21): bulk modulus 173 GPa (nanostructure, synchrotron powder XRD in diamond anvil cell)."], "structure": {"cell": {"a": 5.096, "b": 8.803, "c": 9.523}, "sites": [["Fe", "4a", 0.185, 0.1493, 0], ["Fe", "4a", 0.1841, 0.4665, 0.2045], ["Fe", "4a", 0.1939, 0.8404, 0.1932], ["Fe", "4a", 0.1985, 0.1523, 0.4177], ["O", "4a", 0.0143, 0.0131, 0.5705], ["O", "4a", 0.0232, 0.6734, 0.0741], ["O", "4a", 0.0311, 0.3313, 0.0655], ["O", "4a", 0.1491, 0.8319, 0.8303], ["O", "4a", 0.1499, 0.5024, 0.8011], ["O", "4a", 0.152, 0.1616, 0.8045]], "relaxed_in": "r²SCAN+U (U = 2.5 eV on Fe)", "starting_structure": "a measured one from the Crystallography Open Database"}, "ground_state": {"method": "r²SCAN+U", "program": "dft", "energy_above_hull_meV_per_atom": 34, "band_gap_eV": 2.21, "magnetic_order": "ferrimagnetic"}, "notes_on_the_results": {"notes": ["With 2% less and more volume (steps of 0.02 in ln V), and the shape and atoms relaxed, in the same magnetic order, the pressure changes by +3.86 and −3.55 GPa, which is a bulk modulus of 185 GPa. Each 1% of volume changes a by 0.27%, b by 0.38% and c by 0.35%.", "The r²SCAN+U gap changes by −21 meV when squeezed and by +22 meV when stretched, so dE/d ln V is 1.08 eV and dE/dP is −5.8 meV per GPa.", "The least direct gap changes by −14 meV when squeezed and by +12 meV when stretched, so its dE/d ln V is 0.65 eV and its dE/dP is −3.5 meV per GPa.", "The integral of the spin density's size, which is 1.77 μB per atom, changes by −0.25% when squeezed and by +0.23% when stretched, so d ln m/d ln V is 0.12.", "A slope of under 1 eV in the volume is within the method's error, so even its sign is unsure.", "The remaining notes are on the crystal's structure and ground state.", "The crystal lies 34 meV per atom above another structure of this formula, a measured one (COD 2101167) in space group R-3c.", "A non-collinear magnetic order, of which none was calculated, is likely to be lower."]}, "run_times": {"this_property": ["r²SCAN+U relaxation in a fixed cell, 6 runs (40 atoms, 90 k-points, spin-polarised): from 81 s (2 steps) to 3.1 min (4 steps) on 16 vCPUs (AMD EPYC), summing to 13 min.", "r²SCAN+U single point with band energies, 3 runs (40 atoms, 90 k-points, bands at 54 k-points, spin-polarised): 76 s to 1.7 min each on 16 vCPUs (AMD EPYC), summing to 4.4 min.", "Together these used 4.6 vCPU-hours."]}}